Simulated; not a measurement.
{"formula": "BaAg2F4", "space_group": "I4_1/a", "property": "elastic stiffness", "method": {"name": "r²SCAN, from the stresses under strains of about 1% with the atoms relaxed, at 0 K", "program": "dft", "known_error": "In our tests of r²SCAN on semiconductors and insulators without moments, the bulk modulus was typically 6% from the measured one (167 crystals), and the shear modulus 4%, mostly too high (57)."}, "notes": ["The constants are the independent ones, in Voigt's notation, with x along a and y in the plane of a and b.", "The first three moduli are a polycrystal's, as Hill's means of Reuss's and Voigt's bounds, and they give the sound speeds and the Debye temperature. The hydrostatic bulk modulus is a single crystal's, in the limit of zero pressure. The minimum conductivity is Cahill's estimate of what vibrations alone would carry in the same solid fully disordered, at high temperature, and isn't the crystal's.", "An elastically stable crystal can still have unstable vibrations.", "The remaining notes are on the crystal's structure and ground state.", "r²SCAN puts Cu's and Ag's filled d levels too high, so such a compound's gap is typically 1 to 2 eV too narrow, and can close."], "values": {"bulk_modulus_GPa": 40.6, "shear_modulus_GPa": 9.4, "young_modulus_GPa": 26.1, "poisson_ratio": 0.39, "elastically_stable": true, "elastic_constants_GPa": {"C11": 52.0, "C12": 28.7, "C13": 36.5, "C33": 65.4, "C44": 10.6, "C66": 6.9, "C16": 4.2}, "density_g_per_cm3": 5.79, "hydrostatic_bulk_modulus_GPa": 39.9, "bulk_modulus_bounds_GPa": [39.9, 41.4], "shear_modulus_bounds_GPa": [8.6, 10.1], "universal_anisotropy_index": 0.91, "bulk_over_shear_modulus": 4.33, "young_moduli_along_x_y_z_GPa": [25.0, 25.0, 32.4], "linear_compressibilities_along_x_y_z_per_TPa": [11.1, 11.1, 2.95], "longitudinal_sound_speed_km_per_s": 3.03, "transverse_sound_speed_km_per_s": 1.27, "mean_sound_speed_km_per_s": 1.44, "debye_temperature_K": 165, "minimum_lattice_thermal_conductivity_W_per_m_K": 0.46}, "structure": {"origin_choice": 2, "cell": {"a": 6.485, "c": 11.709}, "sites": [["Ag", "8c", 0, 0, 0], ["Ba", "4b", 0, 0.25, 0.625], ["F", "16f", 0.1575, 0.0581, 0.8067]], "relaxed_in": "r²SCAN", "starting_structure": "a calculated one from the Alexandria database"}, "ground_state": {"method": "r²SCAN", "program": "dft", "energy_above_hull_meV_per_atom": 46, "magnetic_order": "none"}, "run_times": {"this_property": ["r²SCAN relaxation in a fixed cell for the elastic constants, 5 runs (14 atoms, 75 k-points): from 13 s (1 step) to 39 s (4 steps) on 4 vCPUs, summing to 2.3 min."]}}